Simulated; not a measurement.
{"formula": "HfZrO4", "space_group": "Cmmm", "property": "point defect", "of": {"defect": "Zr on Hf's site"}, "method": {"name": "r²SCAN supercell at one k-point, searched from several starting structures in PBEsol, relaxed in VASP, given its energies by single points in our DFT code, corrected for its size, and set against HSE06's band edges, with VASP's changes of energy in a larger supercell of 144 atoms", "program": "VASP 6.6.1 for the supercells' structures, with our DFT code for their energies, our DFT code for the band edges and the permittivity, and pydefect 0.10.1 for the correction", "known_error": "This sort of defect wasn't checked systematically, but donors' levels deeper than 0.1 eV were 0.4 eV from measured ones on average, and anion vacancies' 0.6 eV; formation energies were 0.5 eV off for Schottky and Frenkel pairs, nearly all in halides, and a like calculation of neutral oxygen vacancies was 0.8 eV off; those tests had no larger supercell. All those tests but the oxygen vacancies' had VASP's energies for the supercells, and not our DFT code's. The cells weren't relaxed again in our DFT code, which would usually change the energies only slightly."}, "notes": ["Charges from +2 to −2 were calculated, in a supercell of 72 atoms whose images lie 9.7 Å apart. There, at one mean-value k-point, away from Γ, VASP relaxed 17 defect structures with PBEsol, and then, with r²SCAN, the best at each charge that the defect held. A relaxation stops, often at its first step in the second functional, once it is predicted to gain under 4 meV more in the first or 8 meV in the second, and that gain is counted. One that runs out of steps may have up to 50 meV left. The size correction (after Kumagai and Oba) uses a static permittivity of 27 to 32 by axis.", "Where Zr has a partly filled d or f shell, its levels are less sure, since r²SCAN misplaces such a shell.", "The remaining notes are on the crystal's structure and ground state.", "The gap in r²SCAN is typically 20 to 30% too narrow, by our tests."], "caution": "Some of these results are doubtful; see the notes after them.", "values": {"host_band_gap_eV": 5.3, "stable_charges": [0], "transition_levels": [], "formation_energy_with_fermi_level_at_valence_band_top_eV": {"0": 0.06, "-2": 11.25}, "formation_energy_with_fermi_level_in_mid_gap_eV": 0.06, "growth_for_these_energies": {"favours_the_defect": "most", "chemical_potentials_from_elements_at_0_K_eV": {"Zr": -0.4, "Hf": -0.57}, "in_equilibrium_with": ["the phases into which the crystal would decompose, in its place", "solid ZrO₂ from the Materials Project"]}}, "structure": {"cell": {"a": 6.856, "b": 6.871, "c": 3.238}, "sites": [["Hf", "2a", 0, 0, 0], ["Zr", "2c", 0.5, 0, 0.5], ["O", "4g", 0.3043, 0, 0], ["O", "4j", 0, 0.1935, 0.5]], "relaxed_in": "r²SCAN", "starting_structure": "a calculated one from the Materials Project"}, "ground_state": {"method": "r²SCAN", "program": "our DFT code", "energy_above_hull_meV_per_atom": 52, "magnetic_order": "none"}, "notes_on_the_results": {"notes": ["Aligned by the mean electrostatic potential, HSE06's valence-band top lies 0.70 eV below r²SCAN's, and its conduction-band bottom 0.43 eV above r²SCAN's, whose gap is 4.17 eV with the supercell's settings. These values leave out spin–orbit coupling, which hardly changes the ground state's gap. Unless it is said below, a deep level stays put while those edges move, so its depth changes by that edge's shift.", "The formation energies and levels are from single points in our DFT code with r²SCAN, at the same k-point, on the structures that VASP relaxed: the perfect cell's and the defect's at charges of +2, 0 and −2, and also as the trapped hole distorts it. The elements' energies are our DFT code's too, as the chemical potentials are. The structures, the spins, the orbitals that decide which states count, the changes in the larger supercell and the relaxation that follows a capture are VASP's. So are r²SCAN's own gap and band edges above, and the energy by which the perfect crystal traps a carrier, which therefore compares only roughly with the energies here.", "With r²SCAN, VASP also relaxed the states that are stable or nearly so in a larger supercell, of 144 atoms whose images lie 13.7 Å apart, and corrected them likewise. That changed their energies by −0.01 eV at +1 with the hole trapped and 0.00 eV at 0. The results include those changes, while the structures, the relaxation that follows a capture and any other state's energy are the first cell's. Counting from the valence-band top, the first cell alone gave (+1/0) at 0.34 eV. Not all of that is settled.", "No negative state was found to be stable in the gap (though the crossing (0/−2) lies only 0.30 eV inside the conduction band).", "At a charge of 0, it has 6 O at 2.11 Å, where Hf had 6 O at 2.09 Å. At a charge of +1 the defect has the localised hole. 74% of its orbital is on one O. The O's bond to Hf, of 2.08 Å, lengthens by 0.12 Å, and its 2 bonds to Zr, of 2.11 Å, lengthen by between 0.13 and 0.17 Å.", "At a charge of +2 it or the atoms near it can rearrange, but the best such structure that was found misses being stable by 0.23 eV where it comes nearest: it has 6 O at 1.98 to 2.25 Å, where Hf had 6 O at 2.09 Å, and lies 0.4 Å off the site, and one O atom has moved 1.0 Å off its site.", "These energies put the crystal 52 meV per atom above its competing phases of other formulas, so it is taken as level with them, which narrows the chemical potentials' range or fixes them.", "The following capture's numbers are only for information, and aren't settled, since the energy of one of its two charges isn't. At a charge of +1 the defect can capture an electron from the conduction-band bottom, which frees 4.95 eV. The atoms then move, by 3.1 amu^½ Å in mass-weighted distance, and give 1.21 eV to phonons, so the emission peaks at 3.74 eV. Of that relaxation, 0.35 eV is the correction for the cell's size, mostly for the ions' polarisation beyond it. The motion and its forces are only those within the cell. By the forces that set off that motion, the phonons' mean energy is 50 meV, and so the Huang–Rhys factor is 24. That makes the band 0.58 eV wide at half its height in the cold, and 0.67 eV at 300 K. The two states' parabolas cross 2.9 eV up, which is the classical barrier to capture without light. Any error in HSE06's gap passes into these energies.", "A hole traps itself beside it by 0.34 eV, and in the perfect crystal by 0.34 eV, both by VASP, so the defect hardly binds it, and the energy and levels at a charge of +1 aren't counted.", "These numbers aren't settled, and are only for information. With the Fermi level at the valence-band top, the formation energy came out at −0.06 eV at a charge of +2 and −0.29 eV at +1. A localised carrier's energy is from an orbital of the distorted cell without it, and moves with its band edge from r²SCAN to HSE06. Counted from the valence-band top, the runs put the level (+1/0) at 0.35 eV.", "O₂ is taken as no richer than at 1000 K and 1 bar, and all else is at 0 K. No growth is in equilibrium with so unstable a crystal. Its own atoms' chemical potentials are on average 0.05 eV higher than those that are used, and one element's may be several times that, which would shift the formation energies, but not the levels.", "At a charge of −2, where it isn't stable, the last carriers may be the band's own, which only so small a cell holds near the defect. An electron that might trap itself beside it wasn't sought. Only the nearest neighbours are listed, so longer bonds may be left out. HSE06 often makes so wide a gap too narrow, by a few tenths of an eV or, in the widest, by over 2 eV, so levels may lie further from one edge or both than is given, and one just inside the true gap may be missed. The edges' error also passes into the formation energies of charged states, and of those with a shallow or localised carrier.", "The remaining notes are on the crystal's structure and ground state.", "Another structure of this formula, one from the Materials Project in space group I4_1md, lies 15 meV per atom below the crystal."]}, "run_times": {"this_property": ["Our DFT code, r²SCAN single point, 6 runs: from 6 s (6 atoms, 128 k-points) to 76 s (72 atoms, 1 k-point, charged cell) on 4 vCPUs, summing to 4.8 min.", "Our DFT code, HSE06 single point (6 atoms, 64 k-points): 6 s on 16 vCPUs (AMD EPYC).", "Our DFT code, r²SCAN single point with band energies, 2 runs (6 atoms, 216 k-points): 4 s (bands at 4 k-points) and 17 s (bands at 22 k-points) on 4 vCPUs.", "Our DFT code, r²SCAN DFPT Γ-point phonons, permittivity and Born charges with their ground state (6 atoms, 128 k-points, 128-point k-mesh for the density and further k-points of its own for the field's response): 28 s on 4 vCPUs (AMD EPYC).", "pydefect, finite-size charge corrections, 23 runs: 2 to 4 s each on 4 vCPUs, summing to 55 s.", "Its runs, timed or not, include those on the perfect crystal, and any on an element, but not those behind its hull of competing phases."]}}